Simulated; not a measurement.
{"formula": "V2Co3Zn", "space_group": "P4/mmm", "property": "altermagnetism and spin splitting", "method": {"name": "r²SCAN", "program": "dft", "known_error": "Its classing of a given order agreed with a second analysis for all 137 antiferromagnets in our tests, so it is as sure as the calculated order and structure."}, "notes": ["The remaining notes are on the crystal's structure and ground state.", "r²SCAN puts the magnetic metals Cr, Fe and Co too low in energy beside many of their compounds, so one that has been made can seem unstable, most of all where that element is among its competing phases.", "r²SCAN can give a metal moments that are too large, or that the real one lacks, and can choose the wrong order."], "caution": "The crystal's structure or ground state is in some doubt; see the notes after the results.", "structure": {"cell": {"a": 2.894, "c": 8.476}, "sites": [["V", "2g", 0, 0, 0.1706], ["Co", "1c", 0.5, 0.5, 0], ["Co", "2h", 0.5, 0.5, 0.3274], ["Zn", "1b", 0, 0, 0.5]], "relaxed_in": "r²SCAN", "starting_structure": "a calculated one from the Alexandria database"}, "values": {"is_altermagnet": false, "largest_spin_moment_within_a_sphere_μB": 1.56}, "ground_state": {"method": "r²SCAN", "program": "dft", "energy_above_hull_meV_per_atom": 30, "magnetic_order": "antiferromagnetic"}, "notes_on_the_results": {"notes": ["In the calculated order, spins are parallel out to 2.89 Å, and opposed in all of the Co2–Co2 pairs at 2.93 Å and in none of the Co1–Co2 pairs at 4.01 Å. An element's sites are numbered as they come in the structure. The real crystal's pattern can be another.", "It isn't an altermagnet, since a translation takes one spin's atoms to the other's, which makes the two spins' bands the same at every k-point. None of the orders that were searched is one.", "The remaining notes are on the crystal's structure and ground state.", "The crystal's relaxation moved far from the starting structure.", "Against the structure on which the magnetic orders were first compared, the lowest one's relaxation strains the crystal by up to 1.6% and shifts atoms by up to 0.06 Å."]}}